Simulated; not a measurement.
{"formula": "SiP2O7", "space_group": "P2_1/c", "property": "electric field gradients and quadrupole couplings", "method": {"name": "r²SCAN", "program": "dft", "known_error": "In our tests on 74 crystals, 83 quadrupole couplings of various elements lay typically 10% from the measured ones, and within 25% four times in five, though small ones can be far off."}, "notes": ["The gradients are for atoms at rest. Vzz is the tensor's principal value of largest size. A coupling is the size of eQVzz/h, for the isotope's tabulated quadrupole moment Q (Stone, IAEA, INDC(NDS)-0833, 2021). A site's number counts its element's sites in the structure's order.", "The remaining notes are on the crystal's structure and ground state.", "The gap in r²SCAN is typically 20 to 30% too narrow, by our tests."], "values": {"sites": {"Si": {"Vzz_1e21_V_per_m2": -0.8, "asymmetry": 0.14}, "P1": {"Vzz_1e21_V_per_m2": 3.55, "asymmetry": 0.09}, "P2": {"Vzz_1e21_V_per_m2": 3.76, "asymmetry": 0.23}, "O1": {"Vzz_1e21_V_per_m2": 13.0, "asymmetry": 0.16, "Vzz_axis": "towards a neighbouring P", "isotope": "17O", "quadrupole_coupling_size_MHz": 8.08, "highest_NQR_line_MHz": 2.41}, "O2": {"Vzz_1e21_V_per_m2": 12.0, "asymmetry": 0.22, "Vzz_axis": "at 15° to its shortest bond (to P)", "isotope": "17O", "quadrupole_coupling_size_MHz": 7.44, "highest_NQR_line_MHz": 2.21}, "O3": {"Vzz_1e21_V_per_m2": 12.4, "asymmetry": 0.16, "Vzz_axis": "towards a neighbouring P", "isotope": "17O", "quadrupole_coupling_size_MHz": 7.71, "highest_NQR_line_MHz": 2.3}, "O4": {"Vzz_1e21_V_per_m2": 14.5, "asymmetry": 0.29, "Vzz_axis": "at 20° to its shortest bond (to P)", "isotope": "17O", "quadrupole_coupling_size_MHz": 8.95, "highest_NQR_line_MHz": 2.64}, "O5": {"Vzz_1e21_V_per_m2": 12.6, "asymmetry": 0.2, "Vzz_axis": "towards a neighbouring P", "isotope": "17O", "quadrupole_coupling_size_MHz": 7.81, "highest_NQR_line_MHz": 2.33}, "O6": {"Vzz_1e21_V_per_m2": 12.3, "asymmetry": 0.18, "Vzz_axis": "at 14° to its shortest bond (to P)", "isotope": "17O", "quadrupole_coupling_size_MHz": 7.6, "highest_NQR_line_MHz": 2.26}, "O7": {"Vzz_1e21_V_per_m2": 12.4, "asymmetry": 0.24, "Vzz_axis": "at 14° to its shortest bond (to P)", "isotope": "17O", "quadrupole_coupling_size_MHz": 7.69, "highest_NQR_line_MHz": 2.28}}}, "structure": {"cell": {"a": 4.743, "b": 6.336, "c": 14.761, "beta": 90.08}, "sites": [["Si", "4e", 0.2501, 0.0827, 0.1352], ["P", "4e", 0.2544, 0.1912, 0.9274], ["P", "4e", 0.2616, 0.6057, 0.8316], ["O", "4e", 0.048, 0.7415, 0.3685], ["O", "4e", 0.0506, 0.634, 0.5913], ["O", "4e", 0.1631, 0.0071, 0.2472], ["O", "4e", 0.2879, 0.0634, 0.4107], ["O", "4e", 0.339, 0.1678, 0.0253], ["O", "4e", 0.4509, 0.2049, 0.6796], ["O", "4e", 0.4552, 0.0821, 0.863]], "relaxed_in": "r²SCAN", "starting_structure": "a measured one from the Crystallography Open Database"}, "ground_state": {"method": "r²SCAN", "program": "dft", "energy_above_hull_meV_per_atom": 0, "magnetic_order": "none"}, "notes_on_the_results": {"notes": ["By Löwdin's projections, O1's p orbital along the axis of Vzz holds 1.52 electrons, and the two across it 1.82 each on average; O4's p orbital along the axis of Vzz holds 1.47 electrons, and the two across it 1.82 each on average; O5's p orbital along the axis of Vzz holds 1.52 electrons, and the two across it 1.82 each on average. These counts move charge from anions to cations, so they compare only between sites with like neighbours, and to about 0.03 electron. In our tests such counts followed large changes of a gradient, but not always those of about 10%."]}, "run_times": {"this_property": ["r²SCAN single point with electric field gradients (40 atoms, 84 k-points): 10 s on 16 vCPUs (AMD EPYC).", "r²SCAN single point (40 atoms, 84 k-points): 16 s on 16 vCPUs (AMD EPYC).", "Together these used 6.9 vCPU-minutes."]}}